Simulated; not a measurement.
{"formula": "Tl2PaI4Br2", "space_group": "C2/m", "property": "magnetic ground state among collinear orders", "method": {"name": "r²SCAN+rVV10", "program": "dft", "known_error": "On compounds of Ce, Yb and the actinides in our tests, it told rightly whether a magnet has a net moment or is an antiferromagnet in 29 of 41, and gave moments to 30 of 43 that have no magnetic order. Its competing phases and elements may have used any of our builds. Put on one zero, their energies agreed within 0.13 meV per atom in nine of ten, but about one magnetic run in fifty ended in another state."}, "notes": ["The moments are spins alone, and a site's is that within a sphere whose radius is about 0.4 of its atom's shortest bond.", "The values with spin–orbit coupling rest on a further run, with no atom moved and the spins started along c. All the others leave it out.", "Few compounds of Pa have been made, so a missing competing phase is likelier than usual.", "A partly filled 5f shell has several states in r²SCAN, and a calculation can end in one that is up to 0.1 eV per atom above the lowest, with another gap and another ranking of the magnetic orders.", "The moments on protactinium are the spins alone, without the orbital moment, which opposes the spin and is usually as large or larger. The real moments on protactinium, and their order, may be quite different, or they may vanish.", "r²SCAN puts the filled 5f levels of protactinium too high and the empty ones too low, so the real gap may be much wider than r²SCAN's, as it was by 1.5 to 2 eV in our tests of three dioxides.", "With spin–orbit coupling a gap in r²SCAN+rVV10 is usually too narrow, so it needn't be nearer the real one than the gap without."], "caution": "Some of these results are doubtful; see the notes after them.", "structure": {"cell": {"a": 13.355, "b": 8.182, "c": 8.182, "beta": 126.67}, "sites": [["Tl", "4i", 0.2402, 0, 0.734], ["Pa", "2a", 0, 0, 0], ["I", "8j", 0.0507, 0.2578, 0.3074], ["Br", "4i", 0.2498, 0, 0.1575]], "relaxed_in": "r²SCAN+rVV10", "starting_structure": "a calculated one from the Alexandria database"}, "values": {"magnetic_order": "ferromagnetic", "kind_of_order_is_decided_in_this_method": false, "net_moment_μB_per_formula_unit": 1.0, "magnetisation_T": 0.033, "site_moments_μB": {"Pa": 0.97}, "with_spin_orbit": {"sizes_of_spin_moments_μB": {"Pa": 0.89}, "net_spin_moment_μB_per_formula_unit": 0.94}, "without_it_on_the_same_k_points": {"sizes_of_spin_moments_μB": {"Pa": 0.97}, "net_spin_moment_μB_per_formula_unit": 1.0}, "list_of_orders": [{"order": "spins opposed in half of the Pa–Pa pairs at 7.83 Å and half at 7.94 Å", "energy_meV_per_magnetic_atom": -0.3}, {"order": "spins opposed in all of the Pa–Pa pairs at 7.83 Å and none at 7.94 Å", "energy_meV_per_magnetic_atom": -0.1}, {"order": "spins opposed in all of the Pa–Pa pairs at 7.83 Å and all at 7.94 Å", "energy_meV_per_magnetic_atom": -0.1}, {"order": "spins opposed in none of the Pa–Pa pairs at 7.83 Å and all at 7.94 Å", "energy_meV_per_magnetic_atom": -0.1}, {"order": "parallel spins", "energy_meV_per_magnetic_atom": 0}]}, "ground_state": {"method": "r²SCAN+rVV10", "program": "dft", "energy_above_hull_meV_per_atom": 24}, "notes_on_the_results": {"notes": ["By their coarse meshes of k-points, the list's energies can be several meV off.", "The magnetic order is undecided, since the lowest states are too close to rank with confidence. One of them has opposed spins and no net moment, and the values are for another. The spins lie 7.8 Å or more apart and hardly couple, so they would be paramagnetic at all but the lowest temperatures.", "No state is clearly lower than this one, of those found from ten collinear starts. The list's distances and energies, per Pa, are from rougher runs with fewer k-points, on the structure relaxed from parallel spins. With the full k-points, and relaxed only where that promised a gain, the best other state lies 0.3 meV per Pa lower. That is so slight that parallel spins are shown by convention. The gap depends on the order: in r²SCAN+rVV10 and on the same k-points, another state, with opposed spins and no net moment, has a gap that is 0.08 eV wider. The list leaves out the state without moments, which lies at +590."]}}